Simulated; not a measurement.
{"formula": "ZrTi3C2Sb2", "space_group": "P3m1", "property": "electric field gradients and quadrupole couplings", "method": {"name": "r²SCAN", "program": "dft", "known_error": "In our tests on 74 crystals, 83 quadrupole couplings of various elements lay typically 10% from the measured ones, and within 25% four times in five, though small ones can be far off."}, "notes": ["The gradients are for atoms at rest. Vzz is the tensor's principal value of largest size. A coupling is the size of eQVzz/h, for the isotope's tabulated quadrupole moment Q (Stone, IAEA, INDC(NDS)-0833, 2021). A site's number counts its element's sites in the structure's order.", "Spin–orbit coupling is left out, which can move the gradients at and beside Sb. In our tests it moved some heavy elements' by next to nothing, and Bi's in Bi₂Se₃ by over half."], "structure": {"cell": {"a": 3.295, "c": 13.347}, "sites": [["Zr", "1a", 0, 0, 0], ["Ti", "1a", 0, 0, 0.3394], ["Ti", "1b", "1/3", "2/3", 0.4999], ["Ti", "1b", "1/3", "2/3", 0.8247], ["C", "1c", "2/3", "1/3", 0.4197], ["C", "1c", "2/3", "1/3", 0.9034], ["Sb", "1a", 0, 0, 0.6623], ["Sb", "1b", "1/3", "2/3", 0.1774]], "relaxed_in": "r²SCAN", "starting_structure": "a calculated one from the Open Quantum Materials Database"}, "values": {"sites": {"Zr": {"Vzz_1e21_V_per_m2": 3.59, "asymmetry": 0.0, "isotope": "91Zr", "quadrupole_coupling_size_MHz": 15.3, "highest_NQR_line_MHz": 4.59}, "Ti1": {"Vzz_1e21_V_per_m2": 1.5, "asymmetry": 0.0, "isotope": "49Ti", "quadrupole_coupling_size_MHz": 8.96, "highest_NQR_line_MHz": 1.92}, "Ti2": {"Vzz_1e21_V_per_m2": 1.52, "asymmetry": 0.0, "isotope": "49Ti", "quadrupole_coupling_size_MHz": 9.08, "highest_NQR_line_MHz": 1.95}, "Ti3": {"Vzz_1e21_V_per_m2": 1.42, "asymmetry": 0.0, "isotope": "49Ti", "quadrupole_coupling_size_MHz": 8.48, "highest_NQR_line_MHz": 1.82}, "C1": {"Vzz_1e21_V_per_m2": 0.11, "asymmetry": 0.0}, "C2": {"Vzz_1e21_V_per_m2": 0.22, "asymmetry": 0.0}, "Sb1": {"Vzz_1e21_V_per_m2": -25.1, "asymmetry": 0.0, "Vzz_axis": "along c", "isotope": "121Sb", "quadrupole_coupling_size_MHz": 330, "highest_NQR_line_MHz": 98.9}, "Sb2": {"Vzz_1e21_V_per_m2": -24.9, "asymmetry": 0.0, "Vzz_axis": "along c", "isotope": "121Sb", "quadrupole_coupling_size_MHz": 326, "highest_NQR_line_MHz": 97.9}}}, "ground_state": {"method": "r²SCAN", "program": "dft", "energy_above_hull_meV_per_atom": 59, "magnetic_order": "none"}, "notes_on_the_results": {"notes": ["By Löwdin's projections, Sb1's p orbital along the axis of Vzz holds 1.39 electrons, and the two across it 1.12 each on average; Sb2's p orbital along the axis of Vzz holds 1.37 electrons, and the two across it 1.11 each on average. These counts move charge from anions to cations, so they compare only between sites with like neighbours, and to about 0.03 electron. In our tests such counts followed large changes of a gradient, but not always those of about 10%.", "At Zr, Ti1, Ti2, Ti3, C1 and C2, a coarser mesh of k-points may change the gradient by up to a quarter, or by 0.04 × 10²¹ V/m² where it is small."]}, "run_times": {"this_property": ["r²SCAN single point with electric field gradients, 2 runs (8 atoms): 14 s (1,805 k-points) and 26 s (3,750 k-points) on 16 vCPUs (AMD EPYC).", "r²SCAN single point (8 atoms, 900 k-points): 37 s on 4 vCPUs (AMD EPYC).", "Together these used 13 vCPU-minutes."]}}